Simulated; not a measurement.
{"series": "CH3CHCHN(CH3)CH3*, on the clean faces of conductors", "what_changes": "the face", "about": "These values are gathered from the members' own records, and the series may have further members that aren't given here. A pair of members is compared in the methods that have both. The methods disagree on it if two put it in opposite orders, each by more than any stated margin, and it's otherwise too close to tell if one is within that margin. Signs are counted likewise. A percentage is null where the mean size is within the margin. Agreement between methods doesn't show that they're right.", "quantities": [{"quantity": "the energy of CH3CHCHN(CH3)CH3(g) → CH3CHCHN(CH3)CH3*, in eV", "methods_and_checks": ["Plane-wave PAW DFT. rev-vdW-DF2 made the structures and vibrations, from starts that learned potentials proposed, and r²SCAN+rVV10, optB88-vdW and RPBE are single points on those structures. optB88-vdW is close kin to rev-vdW-DF2, so their agreement shows little, and RPBE has no dispersion, so it binds large fragments too weakly. A star marks what is adsorbed. Each fragment is alone in its cell on a clean face, where a film that grows is crowded and rough. Energies are electronic, with no zero-point energy unless they say so. Against 9 binding energies of H, O and small molecules on Ru, Rh and Ir, derived from measurements, the mean absolute error was 0.33 eV (29% of the mean size) in rev-vdW-DF2, 0.49 (43%) in r²SCAN+rVV10, 0.33 (29%) in optB88-vdW and 0.29 (25%) in RPBE. In rev-vdW-DF2, all of them were too strong. RPBE's error is mostly that of NH₃ and two alkanes, which it binds too weakly or not at all. In rev-vdW-DF2, 7 differences between them of over 0.2 eV (0.61 on average) were 25% off, and 100% had the right sign. So rev-vdW-DF2 missed our pass mark (0.2 eV and 25%, with differences under 50% off and 85% right in sign). Trends between faces are barely tested. No measured case had a halogen, a precursor or a large ligand, or was on Mo or a compound."], "members": [{"member": "NiSi(010)", "rev-vdW-DF2": -1.96, "r²SCAN+rVV10": -2.39, "optB88-vdW": -1.97, "RPBE": -0.42}, {"member": "NiSi(111)", "rev-vdW-DF2": -2.04, "r²SCAN+rVV10": -2.38, "optB88-vdW": -2.05, "RPBE": -0.46}, {"member": "Ni₂Al₃(10-11)", "rev-vdW-DF2": -2.2, "r²SCAN+rVV10": -2.36, "optB88-vdW": -2.3, "RPBE": -0.93}, {"member": "θ-CuAl₂(001)", "rev-vdW-DF2": -1.58, "r²SCAN+rVV10": -1.86, "optB88-vdW": -1.68, "RPBE": -0.31}, {"member": "θ-CuAl₂(101)", "rev-vdW-DF2": -0.94, "r²SCAN+rVV10": -1.12, "optB88-vdW": -1.03, "RPBE": 0.08}], "agreement": {"margin": 0.05, "all methods but RPBE": {"on_each_member's_sign": {"agree": 5, "disagree": 0}, "on_each_pair's_order": {"agree": 7, "disagree": 0, "too_close_to_tell": 3}}, "all methods": {"on_each_member's_sign": {"agree": 4, "disagree": 1}, "on_each_pair's_order": {"agree": 7, "disagree": 0, "too_close_to_tell": 3}}, "r²SCAN+rVV10 against rev-vdW-DF2": {"on_each_member's_sign": {"agree": 5, "disagree": 0}, "on_each_pair's_order": {"agree": 7, "disagree": 0, "too_close_to_tell": 3}, "mean_difference": -0.278, "mean_absolute_difference_as_percent_of_the_mean_size": 15.9, "mean_absolute_difference_in_changes_between_members_as_percent_of_their_mean_size": 23.5}, "optB88-vdW against rev-vdW-DF2": {"on_each_member's_sign": {"agree": 5, "disagree": 0}, "on_each_pair's_order": {"agree": 10, "disagree": 0}, "mean_difference": -0.062, "mean_absolute_difference_as_percent_of_the_mean_size": 3.6, "mean_absolute_difference_in_changes_between_members_as_percent_of_their_mean_size": 9.1}, "RPBE against rev-vdW-DF2": {"on_each_member's_sign": {"agree": 4, "disagree": 1}, "on_each_pair's_order": {"agree": 9, "disagree": 0, "too_close_to_tell": 1}, "mean_difference": 1.34, "mean_absolute_difference_as_percent_of_the_mean_size": 76.6, "mean_absolute_difference_in_changes_between_members_as_percent_of_their_mean_size": 46.6}}}]}